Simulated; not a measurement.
{"formula": "BiCdO2At", "space_group": "P2_1/m", "property": "orbital make-up of the electronic states", "method": {"name": "r²SCAN+rVV10, with Löwdin's projections of the states", "program": "our DFT code", "known_error": "In our tests on 61 crystals, our DFT code and VASP agreed within 0.05 eV on a centre and 1 point on a share nine times in ten, but another choice of orbitals often changes a share by 10 to 60% of itself, and typically moves a centre by 0.1 eV, or by 0.3 for an early metal's d and 0.7 for a metal's p."}, "notes": ["Our DFT code projects the states on free atoms' orbitals, made orthogonal by Löwdin's method, and our own script averages over energy, so counts and shares are approximate.", "A shell's centre is the mean energy of the middle 80% of its filled states, over all its element's atoms, and its marks are the means around their 10% and 90% points. Its count includes its share of the bonds, so a formally empty shell has one too.", "What a shell has below the lowest energy that is counted, as in the 2s bands of N, O and F, is left out, so its count can be short.", "In our tests against measurement (in arXiv:1505.05245 and arXiv:2007.11150), r²SCAN put the d states of Zn and Cd 1.6 to 3.2 eV too high.", "Energies are from the valence-band top, and states are counted down to −12 eV, or −17 for Bi 6s and Cd 4d. A shell may have gaps between its marks, so its centre is a mean and needn't be a level. Weight in a distant band can pull a mark far out, and the centre too.", "The shares of the highest filled and the lowest empty state are means over any states that are degenerate with them. Those within 0.3 eV can differ, since a flatter band nearby can outweigh that state.", "These states are calculated without spin–orbit coupling, which would split At 6p and Bi 6p.", "The remaining notes are on the crystal's structure and ground state.", "Nearly all the compounds of At from which the hull is built are copies of like elements' compounds, so a missing competing phase is likelier than usual.", "Spin–orbit coupling, left out unless a result names it, is strong in At. In our r²SCAN tests it raised four astatides' formation energies by 0.2 eV per At atom, lowered KAtF₄'s by as much, and narrowed the astatides' gaps by up to 0.9 eV.", "The gap of an oxide of Zn, Cd, In or tetravalent Sn in r²SCAN+rVV10 is often half the real one.", "With spin–orbit coupling a gap in r²SCAN+rVV10 is usually too narrow, so it needn't be nearer the real one than the gap without."], "caution": "Some of these results are doubtful; see the notes after them.", "structure": {"cell": {"a": 7, "b": 4.24, "c": 7.7, "beta": 98.14}, "sites": [["Bi", "2e", 0.1625, 0.25, 0.3979], ["Cd", "2e", 0.1278, 0.25, 0.893], ["O", "2e", -0.0083, 0.25, 0.1428], ["O", "2e", 0.9618, 0.25, 0.5978], ["At", "2e", 0.5131, 0.25, 0.7822]], "relaxed_in": "r²SCAN+rVV10", "starting_structure": "a guess, made by putting other elements into another crystal's structure, with its cell estimated from like compounds, by learned potentials and a fit to DFT's volumes"}, "values": {"filled_shells": {"Bi 6s": {"electrons_per_atom": 1.7, "centre_eV": -8.88, "lower_mark_eV": -10.5, "upper_mark_eV": -1.4}, "Bi 6p": {"electrons_per_atom": 1.5, "centre_eV": -3.76, "lower_mark_eV": -5.5, "upper_mark_eV": -1.8}, "Cd 4d": {"electrons_per_atom": 9.9, "centre_eV": -7.54, "lower_mark_eV": -7.8, "upper_mark_eV": -6.6}, "O 2p": {"electrons_per_atom": 5.1, "centre_eV": -3.02, "lower_mark_eV": -6.2, "upper_mark_eV": -1.3}, "At 6p": {"electrons_per_atom": 5.5, "centre_eV": -1.53, "lower_mark_eV": -3.6, "upper_mark_eV": -0.4}}, "shares_within_0.3_eV_of_the_valence_band_top_percent": {"At 6p": 79, "O 2p": 14, "Bi 6s": 5, "Bi 6p": 1, "the rest": 1}, "shares_within_0.3_eV_of_the_conduction_band_bottom_percent": {"Bi 6p": 25, "O 2p": 15, "At 6p": 5, "Bi 6s": 2, "the rest": 53}, "shares_of_the_highest_filled_state_percent": {"At 6p": 97, "O 2p": 1, "Bi 6p": 1, "the rest": 1}, "shares_of_the_lowest_empty_state_percent": {"Bi 6p": 24, "O 2p": 20, "At 6p": 3, "Bi 6s": 2, "the rest": 52}}, "ground_state": {"method": "r²SCAN+rVV10", "program": "our DFT code", "energy_above_hull_meV_per_atom": 7, "magnetic_order": "none"}, "notes_on_the_results": {"notes": ["The rest of the states lies in shells that aren't named, such as most elements' outer s, or in no orbital, as between the atoms. At the conduction-band bottom it is so large that the named shells are a poor description. Most metals' empty p shells aren't projected on, so their neighbours' counts and shares take in part of that weight."]}, "run_times": {"this_property": ["Our DFT code, r²SCAN+rVV10 single point with density of states (10 atoms, 96 k-points, 832-point k-mesh for the density of states): 44 s on 16 vCPUs (Intel Xeon)."]}}